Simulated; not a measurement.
{"formula": "NaTl2WF6", "space_group": "C2/m", "property": "Bader charges", "method": {"name": "r²SCAN+U (U = 3 eV on W), with Bader's analysis of the density", "program": "our DFT code", "known_error": "In our tests on over 100 crystals, our DFT code's and VASP's mean charges of an element differed by 0.01 e in the median, and by about 0.3 e at most, in perchlorates, where our DFT code's match a calculation with all the electrons."}, "notes": ["A Bader charge is not an oxidation state: in a salt it's usually smaller, and in an alloy it also counts how the atoms share the space.", "Our own script averages the atoms' charges, and gives any maximum of the density on a bond between two like atoms of a non-metal or metalloid to those atoms.", "The values leave out spin–orbit coupling.", "The remaining notes are on the crystal's structure and ground state.", "The gap in r²SCAN+U may be too narrow, but a U on Mo or W can also open a gap in a crystal that is really a metal.", "The magnetic orders were compared without spin–orbit coupling, which is strong on W, and can change which is lowest.", "r²SCAN+U can choose the wrong magnetic order, or give one to a crystal that really has none."], "caution": "The crystal's structure or ground state is in some doubt; see the notes after the results.", "structure": {"cell": {"a": 10.566, "b": 6.09, "c": 6.115, "beta": 125.29}, "sites": [["Na", "2a", 0, 0, 0], ["Tl", "4i", 0.251, 0, 0.7516], ["W", "2d", 0, 0.5, 0.5], ["F", "4i", 0.2597, 0, 0.2765], ["F", "8j", 0.0093, 0.261, 0.7508]], "relaxed_in": "r²SCAN+U (U = 3 eV on W)", "starting_structure": "a calculated one from the Alexandria database"}, "values": {"mean_charges_e": {"Na": 0.91, "Tl": 0.89, "W": 2.18, "F": -0.81}, "mean_basin_volumes_Å3": {"Na": 7.5, "Tl": 27.2, "W": 13.1, "F": 14.3}}, "ground_state": {"method": "r²SCAN+U", "program": "our DFT code", "energy_above_hull_meV_per_atom": 0, "magnetic_order": "ferromagnetic", "kind_of_order_is_decided_in_this_method": false}, "notes_on_the_results": {"notes": ["The remaining notes are on the crystal's structure and ground state.", "The crystal's relaxation began in space group P2_1/c with 20 atoms in the primitive cell, and ended within 0.03 Å of the higher symmetry of space group C2/m.", "The lowest calculated mixture of competing phases rests on the fitted energy of W, with which that metal's compounds are usually off by 0.1 eV for each of its atoms, and seldom by over 0.3. Alloys and other metal-rich compounds of W are left out in r²SCAN+U, and one of them might lower the mixture.", "The magnetic order is undecided, since the lowest states are too close to rank with confidence."]}, "run_times": {"this_property": ["Our DFT code, r²SCAN+U single point with Bader charges (20 atoms, 120 k-points, spin-polarised): 41 s on 16 vCPUs (Intel Xeon)."]}}